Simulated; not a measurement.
{"formula": "CaAl2Te4", "space_group": "P4/nbm", "property": "point defect", "of": {"defect": "Al on Te's site"}, "method": {"name": "HSE06 supercell at one k-point, with the atoms held where r²SCAN+rVV10 left them after a search in PBEsol, and corrected for its size", "program": "VASP 6.6.1, with our DFT code for the band gap and the permittivities, and pydefect 0.10.1 for the correction"}, "notes": ["Charges from +3 to −3 were calculated, in a supercell of 56 atoms whose images lie 13.2 Å apart. There, at one mean-value k-point, away from Γ, VASP relaxed 23 defect structures with PBEsol, and then, with r²SCAN+rVV10, the best at each charge that the defect held. A relaxation stops, often at its first step in the second functional, once it is predicted to gain under 4 meV more in the first or 8 meV in the second, and that gain is counted. One that runs out of steps may have up to 50 meV left. The size correction (after Kumagai and Oba) uses a static permittivity of 12.2 to 12.9 by axis.", "The remaining notes are on the crystal's structure and ground state.", "The gap in r²SCAN+rVV10 is typically 20 to 30% too narrow, by our tests.", "With spin–orbit coupling a gap in r²SCAN+rVV10 is usually too narrow, so it needn't be nearer the real one than the gap without."], "caution": "Some of these results are doubtful; see the notes after them.", "structure": {"origin_choice": 2, "cell": {"a": 8.08, "c": 6.703}, "sites": [["Ca", "2a", 0.25, 0.25, 0], ["Al", "2c", 0.75, 0.25, 0], ["Al", "2d", 0.75, 0.25, 0.5], ["Te", "8m", 0.0725, 0.9275, 0.2474]], "relaxed_in": "r²SCAN+rVV10", "starting_structure": "a calculated one, made by putting other elements into a structure from the Materials Project or the Crystallography Open Database and relaxing it with the learned potential PET-OMat"}, "values": {"host_band_gap_eV": 1.98, "stable_charges": [3, 1, 0, -1, -2], "further_charges_may_be_stable": true, "transition_levels": [{"charges": "+3/+1", "above_valence_band_eV": 0.34, "below_conduction_band_eV": 1.63}, {"charges": "+1/0", "above_valence_band_eV": 1.35, "below_conduction_band_eV": 0.63}, {"charges": "0/-1", "above_valence_band_eV": 1.63, "below_conduction_band_eV": 0.35}, {"charges": "-1/-2", "above_valence_band_eV": 1.92, "below_conduction_band_eV": 0.06}]}, "ground_state": {"method": "r²SCAN+rVV10", "program": "our DFT code", "energy_above_hull_meV_per_atom": 7, "magnetic_order": "none"}, "notes_on_the_results": {"notes": ["VASP then ran HSE06 on six of the defect's structures and on the perfect cell, with the atoms held. Those are the states that were stable in r²SCAN or might become so, and the hybrid hasn't tested any other charge. The valence-band top is the perfect cell's highest level, moved by r²SCAN's step from its k-point to the true top, and the gap of 2.0 eV is HSE06's by our DFT code. These values leave out spin–orbit coupling, which narrows the ground state's gap by 0.12 eV.", "As the Fermi level rises through the gap, the defect's charge goes from +3 to +1, then 0, then −1, then −2. (+3/+1) lies 0.34 eV above the valence-band top and 1.63 eV below the conduction-band bottom. It takes more than one electron at once, but there the charge +2 lies 0.09 eV higher, so near that a negative U isn't shown. (+1/0) lies 1.35 eV above the valence-band top and 0.63 eV below the conduction-band bottom. (0/−1) lies 1.63 eV above the valence-band top and 0.35 eV below the conduction-band bottom. (−1/−2) lies 1.92 eV above the valence-band top and 0.06 eV below the conduction-band bottom.", "Counting from the valence-band top, the study from r²SCAN+rVV10's energies, in the same gap, has (+3/+1) at 0.31 eV; (+1/0) at 1.13 eV; (0/−1) unsettled at 1.75 eV; (−1/−2) at 1.78 eV. That study's energy at a charge of 0 isn't plain r²SCAN's, whose self-interaction tends to spread a carrier. The trapped electron's energy is taken from its orbital, as calculated in the same structure without that carrier. Not all of that study's levels are settled.", "At a charge of −2, with one unpaired electron and 38% of the atoms' spin on one Al, it has 3 Al at 2.51 Å and 2 Ca at 3.44 Å, where Te had 2 Al at 2.63 Å and 2 Ca at 3.41 Å, and one Al atom has moved 1.5 Å towards the defect's site. At a charge of −1, it has 3 Al at 2.52 to 2.56 Å, where Te had 2 Al at 2.63 Å and 2 Ca at 3.41 Å (of which 2 Ca are now 3.76 to 3.85 Å away), and lies 0.3 Å off the site, and one Al atom has moved 1.5 Å towards the defect's site. At a charge of 0, with one unpaired electron and 41% of the atoms' spin on one Al, it has 2 Al at 2.58 to 2.61 Å, 1 Te at 2.86 Å and 1 Ca at 3.50 Å, where Te had 2 Al at 2.63 Å and 2 Ca at 3.41 Å (of which 1 Ca is now 3.67 Å away), and lies 0.3 Å off the site, and one Te atom has moved 1.2 Å towards the defect's site. At a charge of +1, it has 2 Al at 2.63 to 2.70 Å and 2 Te at 2.92 Å, where Te had 2 Al at 2.63 Å and 2 Ca at 3.41 Å (of which 2 Ca are now 3.83 Å away), and lies 0.4 Å off the site, and 2 Te atoms have moved 1.1 Å towards the defect's site. At a charge of +3, it has 3 Al at 2.76 to 3.46 Å, 3 Te at 2.83 to 2.90 Å and 2 Ca at 3.62 Å, where Te had 2 Al at 2.63 Å and 2 Ca at 3.41 Å (of which 1 Al is now 4.89 Å away), and lies 1.1 Å off the site, and one Al atom has moved 1.2 Å away from the defect's site.", "With self-interaction taken out, the study in r²SCAN traps an electron 0.85 eV from the conduction-band bottom, at a charge of 0. Methods can differ by half an eV or more on such a carrier, even on one structure.", "That near the conduction-band bottom, and at so high a charge, (−1/−2) may not lie in the gap at all, given the error of the correction for the cell's size.", "No charge more positive than +3 was calculated, though it may reach one, so a level may be missing. Only the nearest neighbours are listed, so longer bonds may be left out."], "on_the_method": {"known_error": "This sort of defect wasn't checked systematically, but donors' levels deeper than 0.1 eV were 0.3 eV from measured ones on average, and anion vacancies' 0.5 eV."}}, "run_times": {"this_property": ["Our DFT code, r²SCAN single point, 2 runs (14 atoms): 10 s (24 k-points) and 15 s (96 k-points) on 4 vCPUs (AMD EPYC).", "Our DFT code, r²SCAN single point with band energies (14 atoms, 24 k-points, bands at 53 k-points): 12 s on 16 vCPUs (AMD EPYC).", "Our DFT code, r²SCAN single point with band energies (14 atoms, 24 k-points, bands at 28 k-points): 20 s on 4 vCPUs (AMD EPYC).", "Our DFT code, HSE06 single point with band energies (14 atoms, 36 k-points, bands at 1 k-point): 53 s on 16 vCPUs (AMD EPYC).", "Our DFT code, r²SCAN single point with band energies (14 atoms, 54 k-points, bands at 4 k-points): 14 s on 4 vCPUs (Intel Xeon).", "Our DFT code, r²SCAN DFPT Γ-point phonons, permittivity and Born charges with their ground state (14 atoms, 36 k-points, further k-points of its own for the field's response): 1.8 min on 16 vCPUs (Intel Xeon).", "pydefect, finite-size charge corrections, 35 runs: 2 to 4 s each on 4 vCPUs, summing to 82 s.", "Its runs, timed or not, include those on the perfect crystal, and the semilocal search for the defect's structures."]}}